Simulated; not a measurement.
{"formula": "Ir2GeSi", "space_group": "Pmn2_1", "property": "Bader charges", "method": {"name": "r²SCAN, with Bader's analysis of the density", "program": "our DFT code", "known_error": "In our tests on over 100 crystals, our DFT code's and VASP's mean charges of an element differed by 0.01 e in the median, and by about 0.3 e at most, in perchlorates, where our DFT code's match a calculation with all the electrons."}, "notes": ["Sites are numbered by element in the order of the structure's list, and are given only where an element's atoms differ by 0.05 e or more.", "A Bader charge is not an oxidation state: in a salt it's usually smaller, and in an alloy it also counts how the atoms share the space.", "Our own script averages the atoms' charges, and gives any maximum of the density on a bond between two like atoms of a non-metal or metalloid to those atoms.", "Electrons between the atoms, as in an electride, count as an atom's unless the density has a maximum there.", "The values leave out spin–orbit coupling."], "structure": {"cell": {"a": 3.446, "b": 5.562, "c": 6.223}, "sites": [["Ir", "2a", 0, 0.242, 0], ["Ir", "2a", 0, 0.7562, 0.0875], ["Ge", "2a", 0, 0.563, 0.7224], ["Si", "2a", 0, 0.0636, 0.3681]], "relaxed_in": "r²SCAN", "starting_structure": "a calculated one from the Open Quantum Materials Database"}, "values": {"mean_charges_e": {"Ir": -0.93, "Ge": 0.61, "Si": 1.26}, "charges_of_unlike_sites_e": {"Ir1": -0.81, "Ir2": -1.06}, "mean_basin_volumes_Å3": {"Ir": 18.9, "Ge": 12.3, "Si": 9.5}}, "ground_state": {"method": "r²SCAN", "program": "our DFT code", "energy_above_hull_meV_per_atom": 34, "magnetic_order": "none"}, "notes_on_the_results": {"notes": ["The remaining notes are on the crystal's structure and ground state.", "The crystal lies 34 meV per atom above another structure of this formula, one from Alexandria in space group P2_1/c."]}, "run_times": {"this_property": ["Our DFT code, r²SCAN single point with Bader charges (8 atoms, 672 k-points): 47 s on 4 vCPUs (AMD EPYC)."]}}